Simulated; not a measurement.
{"material": "amorphous SiO₂/largely crystalline HfO₂ with an oxide layer of 50% Mg and 50% Th", "family": "dipole layers between amorphous silica and largely crystalline hafnia", "design": {"dopant": "Th", "codopant": "Mg", "share": 50}, "added_cations_1e14_per_cm2": {"Mg": 3.63, "Th": 3.63}, "method": "Learned potentials made this structure. NEP89 quenched the two films, and PET-MAD relaxed them, and then, with every mass set to 25 u, melted the middle of the stack at 5000 K, held it at 3200 K for 4.5 ps, cooled it to 1400 K in 9 ps and then to 100 K, and relaxed it. r²SCAN at 500 eV (PAW, Γ point, dipole correction) then relaxed it for up to 12 steps, towards 0.12 eV/Å. Atoms tagged 0 stayed where the potentials put them, and those tagged 2 moved as one body. The undoped stacks' and crystalline oxides' values were calculated beforehand in the DFT code, with the same PAW files. A threshold shift is the vacuum step of a blank, which is the same stack with a layer of HfO₂, less this stack's.", "check_against_measurements": "This method missed its check: for six elements, differences between mean shifts were 0.32 V off, where 0.25 was allowed and predicting no change gives 0.44. That supports a large change's direction, and not its size. The other quantities are unchecked. No measured shift was compared for Th.", "limits": "There is no silicon channel, gate metal or fixed charge, and the layer was put at the interface by hand. The potentials have no explicit long-range electrostatics. PET-MAD's energies favour large dipoles more than r²SCAN's do, so it probably exaggerates differences between layers. The slab's free faces can set its gap. The melt's height is fixed by an assumed volume for each oxide, which the added thickness mostly repeats.", "note": "This is one small glass. Its step scatters from glass to glass by 0.6 to 1.2 V, depending on the layer, so only the mean of many is a prediction. A state's shares are as the DFT code divides it among the atoms, and another division would give other shares.", "zero_of_the_shifts": "The blank only adds HfO₂ to HfO₂, which should shift nothing, yet its vacuum step lies 0.26 ± 0.05 V from that of the stack with no layer, for an unknown cause. So the zero of these shifts is unsure by about that much, and those from the blank were mostly more negative than the measured ones.", "threshold_shift_of_all_cells_V": {"mean": -0.279, "standard_error": 0.066, "cells": 128, "mean_from_the_stack_with_no_layer": -0.014}, "r2SCAN": {"vacuum_step_hafnia_less_silica_eV": -1.119, "slab_gap_eV": 4.01, "highest_filled_state_shares": {"Si": 0.0, "O": 0.94, "Hf": 0.03, "Th": 0.02, "Mg": 0.0}, "lowest_empty_state_shares": {"Si": 0.0, "O": 0.39, "Hf": 0.61, "Th": 0.0, "Mg": 0.0}, "threshold_shift_V": -0.276, "largest_force_left_eV_per_angstrom": 0.079, "dopants": {"Mg": {"effective_coordination_number": 4.35, "oxygen_bond_angstrom": 2.035, "share_of_its_oxygens_on_Si": 0.18, "share_of_its_oxygens_on_Hf": 0.76}, "Th": {"effective_coordination_number": 5.32, "oxygen_bond_angstrom": 2.305, "share_of_its_oxygens_on_Si": 0.3, "share_of_its_oxygens_on_Hf": 0.6}}, "Si_O_Si_bridges": 44, "oxygens_on_one_Si": 8, "O_O_bonds": 0}, "structure_from_the_learned_potentials": {"cell_angstrom": [10.5, 10.5, 29.0], "elements": "Si O O Si O O O O O O O O O O Si O O O O Si O Si O Si O O O Si O O Si O Si Si O O O O O Si O O Si Si Si Si Si O O O O O O Si Si O O O Si Si Si Si O O O O O O Si Si O O O O Hf O O Hf Hf O O Hf O O O O O Hf Hf O O Hf Hf O O Hf O O O O O Hf O O O Hf Hf Hf O O Hf O O O Hf O O O O O O O O Hf O Hf Hf Hf Hf O O O O O O O O Hf Hf Hf Hf O O O O O O Th O Th O O O Th Th O O O Mg Mg O Mg O Mg", "tags": "10011111001101001000000010101101100110010001010000011001001111001111100122122122222111111222112121112121222112121222112211221121211122121222111111111111111111111111", "positions_angstrom": [[5.419, 5.38, 10.144], [6.033, 1.217, 6.508], [3.886, 8.082, 8.824], [3.272, 4.294, 12.159], [9.886, 3.517, 16.056], [0.443, 7.138, 11.963], [0.155, 0.59, 9.28], [6.816, 4.88, 10.76], [4.447, 2.524, 8.234], [1.002, 2.716, 5.471], [2.868, 2.884, 12.802], [8.623, 10.427, 10.656], [8.086, 0.843, 8.194], [1.412, 7.89, 9.873], [3.244, 1.565, 8.764], [6.092, 9.52, 8.04], [1.965, 5.1, 11.673], [9.304, 9.105, 8.242], [6.905, 5.936, 6.236], [1.547, 9.244, 6.075], [5.449, 5.414, 8.487], [9.769, 4.477, 8.704], [0.288, 3.91, 7.603], [2.596, 6.413, 6.198], [7.046, 10.4, 12.687], [10.462, 9.365, 5.796], [0.115, 8.342, 14.709], [6.982, 0.121, 7.21], [4.163, 5.096, 13.365], [4.336, 4.321, 10.886], [2.14, 1.703, 6.086], [0.329, 2.036, 11.428], [3.648, 5.232, 14.99], [4.805, 9.402, 9.011], [7.857, 9.764, 6.142], [9.209, 3.299, 9.679], [2.993, 8.115, 11.955], [8.753, 5.523, 8.013], [1.642, 5.239, 5.6], [6.356, 9.455, 13.826], [5.622, 3.816, 6.335], [9.032, 7.354, 6.179], [8.516, 5.862, 6.449], [8.447, 0.514, 12.19], [4.952, 2.414, 6.684], [1.07, 0.854, 10.6], [9.152, 8.893, 6.607], [4.192, 6.049, 6.178], [2.104, 0.169, 5.534], [2.278, 7.878, 5.493], [9.487, 4.816, 5.588], [2.516, 1.533, 10.219], [9.58, 0.33, 13.254], [5.515, 5.344, 6.851], [2.284, 7.912, 8.575], [5.085, 9.383, 10.611], [2.138, 6.531, 7.753], [2.01, 1.713, 7.722], [9.155, 10.49, 9.117], [1.475, 8.321, 11.41], [0.465, 5.594, 11.34], [9.587, 3.044, 11.248], [3.814, 0.082, 8.602], [1.738, 9.137, 7.678], [0.127, 5.428, 9.766], [8.301, 2.265, 11.963], [5.084, 6.801, 10.909], [1.184, 9.939, 11.445], [4.603, 8.181, 11.621], [0.465, 4.179, 6.013], [3.65, 2.209, 5.736], [5.231, 8.532, 13.068], [7.28, 10.065, 23.463], [2.032, 3.054, 23.48], [8.047, 4.435, 16.181], [2.032, 10.059, 23.468], [4.476, 6.551, 23.529], [2.333, 8.322, 19.32], [5.904, 3.054, 21.989], [9.72, 3.058, 23.526], [7.28, 3.062, 23.456], [0.659, 10.06, 21.996], [9.721, 6.562, 23.52], [2.112, 5.793, 14.954], [3.708, 1.18, 17.528], [0.89, 9.969, 19.664], [9.454, 6.222, 16.267], [8.96, 8.23, 15.719], [10.43, 3.096, 18.052], [2.032, 6.562, 23.479], [4.476, 3.049, 23.524], [0.662, 3.061, 22.005], [7.365, 5.02, 19.451], [8.966, 4.55, 18.323], [10.045, 4.809, 21.711], [7.546, 8.363, 19.367], [2.068, 8.307, 21.516], [1.079, 4.841, 17.766], [8.941, 10.282, 16.148], [3.702, 8.429, 17.547], [7.316, 8.309, 21.511], [10.159, 6.473, 18.312], [10.043, 8.31, 21.705], [3.489, 6.692, 19.52], [2.071, 4.812, 21.523], [8.574, 8.31, 23.093], [3.324, 1.302, 23.102], [7.398, 1.108, 19.428], [6.319, 0.902, 17.774], [7.318, 4.817, 21.507], [2.471, 1.206, 19.295], [4.475, 10.052, 23.527], [6.085, 6.556, 19.799], [9.721, 10.06, 23.519], [8.571, 1.309, 23.09], [7.315, 1.31, 21.505], [0.847, 3.23, 19.873], [8.646, 6.637, 19.685], [10.044, 1.313, 21.706], [4.788, 1.303, 21.705], [3.438, 2.987, 19.512], [6.173, 9.984, 19.91], [4.794, 4.806, 21.714], [3.324, 8.301, 23.102], [8.98, 1.69, 18.273], [4.889, 6.731, 17.879], [8.572, 4.809, 23.094], [10.124, 10.364, 17.989], [5.906, 10.055, 21.994], [9.225, 8.3, 17.833], [6.499, 3.088, 19.679], [0.931, 6.501, 19.913], [2.068, 1.314, 21.517], [4.792, 8.303, 21.711], [1.296, 7.544, 17.652], [7.281, 6.561, 23.472], [1.035, 1.464, 17.881], [0.662, 6.56, 22.002], [5.91, 6.556, 21.999], [3.327, 4.803, 23.107], [2.434, 4.837, 19.398], [3.889, 4.909, 17.955], [3.839, 3.671, 15.523], [3.459, 10.003, 19.581], [9.889, 4.482, 12.005], [7.401, 8.458, 14.545], [4.433, 6.404, 15.806], [6.629, 3.999, 12.811], [5.693, 10.483, 14.919], [2.268, 8.315, 15.694], [7.615, 5.064, 14.385], [6.533, 5.154, 17.541], [8.681, 10.042, 19.522], [4.989, 2.994, 17.621], [3.783, 1.541, 14.366], [6.327, 8.25, 17.798], [5.487, 2.298, 13.212], [6.913, 2.818, 15.995], [7.246, 0.852, 16.033], [0.565, 5.062, 15.772], [2.342, 10.412, 14.4], [4.929, 9.973, 18.174], [1.003, 9.853, 16.592], [0.26, 10.408, 14.685]]}, "structure_after_r2SCAN": {"cell_angstrom": [10.5, 10.5, 29.0], "elements": "Si O O Si O O O O O O O O O O Si O O O O Si O Si O Si O O O Si O O Si O Si Si O O O O O Si O O Si Si Si Si Si O O O O O O Si Si O O O Si Si Si Si O O O O O O Si Si O O O O Hf O O Hf Hf O O Hf O O O O O Hf Hf O O Hf Hf O O Hf O O O O O Hf O O O Hf Hf Hf O O Hf O O O Hf O O O O O O O O Hf O Hf Hf Hf Hf O O O O O O O O Hf Hf Hf Hf O O O O O O Th O Th O O O Th Th O O O Mg Mg O Mg O Mg", "tags": "10011111001101001000000010101101100110010001010000011001001111001111100122122122222111111222112121112121222112121222112211221121211122121222111111111111111111111111", "positions_angstrom": [[5.372, 5.353, 10.131], [6.033, 1.217, 6.508], [3.886, 8.082, 8.824], [3.276, 4.343, 12.046], [10.174, 3.663, 15.679], [0.373, 7.148, 11.923], [0.152, 0.607, 9.261], [6.734, 4.833, 10.795], [4.447, 2.524, 8.234], [1.002, 2.716, 5.471], [2.856, 3.015, 12.823], [8.61, 10.399, 10.61], [8.086, 0.843, 8.194], [1.424, 7.896, 9.877], [3.244, 1.565, 8.764], [6.092, 9.52, 8.04], [1.957, 5.184, 11.648], [9.304, 9.105, 8.242], [6.905, 5.936, 6.236], [1.547, 9.244, 6.075], [5.449, 5.414, 8.487], [9.769, 4.477, 8.704], [0.288, 3.91, 7.603], [2.596, 6.413, 6.198], [6.98, 10.426, 12.568], [10.462, 9.365, 5.796], [0.318, 8.469, 14.392], [6.982, 0.121, 7.21], [4.304, 5.206, 13.099], [4.196, 4.311, 10.684], [2.14, 1.703, 6.086], [0.335, 2.044, 11.412], [3.892, 5.41, 14.721], [4.805, 9.402, 9.011], [7.857, 9.764, 6.142], [9.21, 3.292, 9.658], [2.96, 8.118, 11.982], [8.753, 5.523, 8.013], [1.642, 5.239, 5.6], [6.387, 9.442, 13.725], [5.622, 3.816, 6.335], [9.032, 7.354, 6.179], [8.516, 5.862, 6.449], [8.39, 0.537, 12.102], [4.952, 2.414, 6.684], [1.064, 0.854, 10.584], [9.152, 8.893, 6.607], [4.192, 6.049, 6.178], [2.104, 0.169, 5.534], [2.278, 7.878, 5.493], [9.487, 4.816, 5.588], [2.515, 1.524, 10.216], [9.504, 0.369, 13.185], [5.515, 5.344, 6.851], [2.284, 7.912, 8.575], [5.056, 9.377, 10.615], [2.138, 6.531, 7.753], [2.01, 1.713, 7.722], [9.163, 10.493, 9.094], [1.437, 8.32, 11.417], [0.443, 5.607, 11.315], [9.589, 3.042, 11.222], [3.814, 0.082, 8.602], [1.738, 9.137, 7.678], [0.12, 5.437, 9.743], [8.285, 2.265, 11.888], [5.029, 6.792, 10.864], [1.142, 9.938, 11.429], [4.573, 8.156, 11.6], [0.465, 4.179, 6.013], [3.65, 2.209, 5.736], [5.228, 8.498, 13.046], [7.583, 10.237, 23.072], [2.335, 3.226, 23.09], [8.342, 4.615, 15.839], [2.335, 10.231, 23.078], [4.779, 6.723, 23.139], [2.639, 8.534, 18.924], [6.208, 3.226, 21.598], [10.023, 3.23, 23.136], [7.583, 3.234, 23.066], [0.962, 10.232, 21.606], [10.024, 6.734, 23.13], [2.366, 5.978, 14.686], [3.966, 1.424, 16.952], [1.188, 10.164, 19.307], [9.728, 6.37, 15.943], [9.166, 8.365, 15.411], [10.724, 3.262, 17.662], [2.335, 6.734, 23.088], [4.779, 3.221, 23.134], [0.965, 3.233, 21.615], [7.666, 5.199, 19.083], [9.274, 4.7, 17.993], [10.348, 4.981, 21.32], [7.846, 8.533, 18.984], [2.371, 8.479, 21.126], [1.376, 5.006, 17.39], [9.137, 10.405, 15.884], [3.995, 8.614, 17.167], [7.62, 8.481, 21.121], [10.454, 6.634, 17.963], [10.346, 8.482, 21.314], [3.779, 6.91, 19.163], [2.374, 4.984, 21.133], [8.878, 8.482, 22.703], [3.627, 1.474, 22.711], [7.683, 1.281, 19.051], [6.597, 1.161, 17.389], [7.621, 4.989, 21.117], [2.717, 1.41, 18.909], [4.778, 10.224, 23.136], [6.38, 6.738, 19.412], [10.024, 10.232, 23.129], [8.874, 1.481, 22.7], [7.618, 1.482, 21.114], [1.174, 3.362, 19.48], [8.937, 6.8, 19.328], [10.347, 1.485, 21.316], [5.091, 1.475, 21.314], [3.749, 3.14, 19.096], [6.46, 10.154, 19.498], [5.097, 4.978, 21.323], [3.627, 8.473, 22.712], [9.269, 1.885, 17.93], [5.178, 6.936, 17.527], [8.875, 4.981, 22.703], [10.387, 10.534, 17.629], [6.209, 10.227, 21.604], [9.526, 8.447, 17.507], [6.789, 3.264, 19.314], [1.234, 6.644, 19.54], [2.371, 1.486, 21.126], [5.095, 8.475, 21.321], [1.596, 7.708, 17.304], [7.584, 6.733, 23.082], [1.314, 1.63, 17.466], [0.965, 6.732, 21.611], [6.214, 6.728, 21.608], [3.63, 4.975, 22.716], [2.722, 5.037, 19.02], [4.194, 5.12, 17.634], [4.152, 3.889, 15.274], [3.76, 10.247, 19.111], [9.9, 4.47, 11.98], [7.541, 8.495, 14.319], [4.721, 6.582, 15.469], [6.678, 3.995, 12.877], [5.774, 10.452, 14.858], [2.512, 8.45, 15.327], [7.838, 5.335, 14.133], [6.83, 5.282, 17.179], [8.962, 10.219, 19.155], [5.286, 3.207, 17.286], [3.871, 1.6, 14.319], [6.662, 8.401, 17.387], [5.518, 2.259, 13.094], [7.204, 3.003, 15.434], [7.481, 1.007, 15.628], [0.804, 5.221, 15.397], [2.494, 10.44, 14.036], [5.225, 10.181, 17.668], [1.234, 9.987, 16.254], [0.442, 10.507, 14.366]]}, "run_times": ["melt and quench of 2 cells with the learned potential PET-MAD, 64 runs (164 atoms): 2,047 to 6,307 s each on 4 vCPUs (AMD EPYC, Intel Xeon).", "r²SCAN relaxation, 128 runs (164 atoms): 174 to 1,179 s each on 16 vCPUs (AMD EPYC, Intel Xeon).", "HSE06 single point, 4 runs (164 atoms): 700 to 747 s each on 16 vCPUs (AMD EPYC)."]}